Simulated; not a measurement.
{"formula": "PbSiH2F8", "space_group": "C2/m", "property": "effective masses", "method": {"name": "r²SCAN+rVV10 without spin–orbit coupling or phonons, as the bare bands' conductivity masses, averaged over each edge's carriers at 300 K", "program": "The DFT code and BoltzTraP2 26.3.1", "known_error": "Without spin–orbit coupling, masses in compounds of Tl, Pb, Bi, Po or At can be far off, and in our tests on two lead chalcogenides were about four times the measured ones or more."}, "notes": ["A carrier's mass is the harmonic mean over directions.", "The distance to the next band is the least at one k-point, among the states within 0.1 eV of the edge.", "Spin–orbit coupling on its heavy atoms can change the masses markedly.", "Values are capped at 50 mₑ. A heavier mass is only rough, and the interpolation's noise can make it far too light.", "Coordinates of k are in the reciprocal axes of the conventional cell.", "The remaining notes are on the crystal's structure and ground state.", "Without spin–orbit coupling, the gap in r²SCAN+rVV10 of a halide of Tl or Pb is typically about 10% too narrow.", "With spin–orbit coupling a gap in r²SCAN+rVV10 is usually too narrow, so it needn't be nearer the real one than the gap without."], "structure": {"cell": {"a": 8.26, "b": 5.081, "c": 6.791, "beta": 103.78}, "sites": [["Pb", "2a", 0, 0, 0], ["Si", "2c", 0, 0, 0.5], ["H", "4i", 0.2825, 0, 0.7613], ["F", "4i", 0.2116, 0, 0.5589], ["F", "4i", 0.315, 0, 0.9147], ["F", "8j", -0.0034, 0.2315, 0.3203]], "relaxed_in": "r²SCAN+rVV10", "starting_structure": "a calculated one from the Alexandria database"}, "values": {"electron_mass_mₑ": 1.9, "electron_masses_by_direction_mₑ": {"along b": 1.1, "along a": 1.6, "normal to the ab plane": 39}, "electron_density_of_states_mass_mₑ": 3.0, "effective_density_of_conduction_states_at_300_K_per_cm3": 1.3e+20, "conduction_bottom_at": "zone-boundary point k = (1, 0, 0)", "distance_to_the_next_conduction_band_eV": 1.81, "hole_mass_mₑ": 1.3, "hole_masses_by_direction_mₑ": {"along c": 0.48, "along b": 4.1, "normal to the bc plane": "over 50"}, "hole_density_of_states_mass_mₑ": 5.6, "effective_density_of_valence_states_at_300_K_per_cm3": 3.4e+20, "valence_top_at": "zone-boundary point k = (0.5, 0.5, −0.5)", "distance_to_the_next_valence_band_eV": 0.48}, "ground_state": {"method": "r²SCAN+rVV10", "program": "dft", "energy_above_hull_meV_per_atom": 71, "magnetic_order": "none"}, "notes_on_the_results": {"notes": ["Holes, whose edge lies at the zone-boundary point k = (0.5, 0.5, −0.5): 0.48 mₑ along c, 4.11 along b and 110 normal to the bc plane, with a harmonic mean of 1.30. Their density-of-states mass, with all bands and valleys, is 5.63 mₑ. At the edge's own wavevector, the next band lies 0.62 eV lower. Among the states within 0.1 eV of the edge, that vertical distance falls to about 0.48 eV."]}, "run_times": {"this_property": ["r²SCAN+rVV10 single point with band energies, 5 runs (12 atoms, 75 k-points): from 7 s (bands at 262 k-points) to 9 s (bands at 297 k-points) on 16 vCPUs (Intel Xeon), summing to 39 s.", "BoltzTraP2, band interpolation and Boltzmann transport (12 atoms, 2 bands, 634 irreducible k-points): 7 s on 4 vCPUs (AMD EPYC).", "Together these used 11 vCPU-minutes."]}}